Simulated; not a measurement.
{"material": "amorphous SiO₂/largely crystalline HfO₂ with an oxide layer of Pa, at 3.6×10¹⁴ cations/cm²", "family": "thinner and thicker dipole layers between amorphous silica and largely crystalline hafnia", "design": {"dopant": "Pa", "codopant": null, "share": 50, "cations": 4}, "added_cations_1e14_per_cm2": {"Pa": 3.63}, "method": "Learned potentials made this structure. NEP89 quenched the two films, and PET-MAD relaxed them, and then, with every mass set to 25 u, melted the middle of the stack at 5000 K, held it at 3200 K for 4.5 ps, cooled it to 1400 K in 9 ps and then to 100 K, and relaxed it. r²SCAN at 500 eV (PAW, Γ point, dipole correction) then relaxed it for up to 12 steps, towards 0.12 eV/Å. Atoms tagged 0 stayed where the potentials put them, and those tagged 2 moved as one body. The undoped stacks' and crystalline oxides' values were calculated beforehand in the DFT code, with the same PAW files. A threshold shift is the vacuum step of a blank, which is the same stack with a layer of HfO₂, less this stack's. The blank's layer has as many cations as this one. What HSE06 adds to the blank is taken from a blank with eight. No cell was tested for whether bonds still join the silica to the hafnia.", "check_against_measurements": "At this dose the method failed its check. With La, Al and Y, mean shifts from the blank were 0.165 V off, where predicting no shift gives 0.166, though the three came out in the measured order. From the stack with no layer, which wasn't the check's zero, they were 0.05 V off. The measured values were interpolated or scaled from other doses, and the other elements and quantities are unchecked at this one. No measured shift was compared for Pa.", "limits": "There is no silicon channel, gate metal or fixed charge, and the layer was put at the interface by hand. The potentials have no explicit long-range electrostatics. PET-MAD's energies favour large dipoles more than r²SCAN's do, so it probably exaggerates differences between layers. The slab's free faces can set its gap. The melt's height is fixed by an assumed volume for each oxide, which the added thickness mostly repeats.", "note": "This is one small glass. Its step scatters from glass to glass by 0.6 to 1.2 V, depending on the layer, so only the mean of many is a prediction. A state's shares are as the DFT code divides it among the atoms, and another division would give other shares.", "zero_of_the_shifts": "The blank only adds HfO₂ to HfO₂, which should shift nothing, yet its vacuum step lies 0.21 ± 0.05 V from that of the stack with no layer, for an unknown cause. So the zero of these shifts is unsure by about that much, and those from the blank were mostly more negative than the measured ones.", "threshold_shift_of_all_cells_V": {"mean": -0.233, "standard_error": 0.067, "cells": 126, "mean_from_the_stack_with_no_layer": -0.027}, "r2SCAN": {"vacuum_step_hafnia_less_silica_eV": -0.744, "slab_gap_eV": 2.399, "highest_filled_state_shares": {"O": 0.95, "Si": 0.0, "Hf": 0.05, "Pa": 0.0}, "lowest_empty_state_shares": {"O": 0.09, "Si": 0.0, "Hf": 0.01, "Pa": 0.9}, "threshold_shift_V": -0.962, "largest_force_left_eV_per_angstrom": 0.097, "dopants": {"Pa": {"effective_coordination_number": 4.95, "oxygen_bond_angstrom": 2.148, "share_of_its_oxygens_on_Si": 0.35, "share_of_its_oxygens_on_Hf": 0.53}}, "Si_O_Si_bridges": 43, "oxygens_on_one_Si": 10, "O_O_bonds": 0}, "structure_from_the_learned_potentials": {"cell_angstrom": [10.5, 10.5, 28.0], "elements": "O O O O O Si Si O Si Si Si Si O O O O O O Si O O O Si O Si Si O Si Si O O O O O O Si O O O O Si O O O O Si Si Si O O O Si Si Si O O O O O O O Si O O O Si O O Si Si O O Hf Hf O Hf Hf O Hf O O O O O Hf O O O O Hf O O Hf Hf Hf Hf Hf O Hf O O Hf Hf O O O O O O O O Hf O O Hf O Hf O O O O O Hf O O Hf O O O O O Hf O O O O Hf O Hf O O O Hf O Pa O Pa O O O O Pa O Pa O O O O", "tags": "11100010101011010011110001001100010111001110101101010011110111000111000021212112221112111112212111112221211122222222222121111112212221112112122211111111111111", "positions_angstrom": [[7.557, 0.633, 9.815], [1.294, 7.858, 9.659], [0.496, 8.079, 12.463], [3.056, 2.138, 5.26], [9.836, 2.84, 7.553], [6.588, 8.017, 8.51], [1.085, 6.776, 13.366], [6.633, 6.939, 7.306], [2.804, 8.262, 9.308], [5.746, 5.693, 6.818], [10.431, 3.828, 12.909], [9.728, 3.36, 5.999], [9.473, 9.316, 10.384], [2.255, 9.826, 19.241], [7.892, 8.933, 8.355], [2.486, 0.801, 11.119], [4.562, 0.267, 6.428], [6.863, 2.815, 7.493], [5.999, 6.363, 11.288], [0.322, 5.391, 12.96], [3.167, 1.841, 14.446], [6.531, 7.217, 9.963], [1.737, 2.535, 6.094], [1.404, 1.349, 7.17], [3.181, 6.99, 6.673], [0.777, 6.333, 9.906], [0.522, 5.616, 8.502], [4.098, 9.515, 7.294], [7.278, 3.599, 12.445], [2.644, 6.66, 12.946], [2.936, 9.624, 8.446], [5.341, 8.984, 8.183], [10.031, 4.957, 6.124], [6.895, 2.137, 11.822], [1.696, 6.51, 6.272], [1.026, 1.518, 11.231], [3.521, 8.747, 10.674], [0.863, 7.01, 14.911], [3.284, 7.019, 8.308], [5.412, 4.876, 8.179], [3.742, 10.265, 11.243], [0.472, 1.639, 9.704], [1.048, 2.328, 16.804], [1.871, 3.975, 6.862], [3.693, 9.802, 17.081], [6.883, 3.196, 5.898], [9.655, 8.064, 11.436], [0.8, 3.57, 15.772], [3.531, 8.483, 6.171], [9.296, 8.764, 15.291], [0.426, 2.668, 5.138], [3.148, 5.571, 11.832], [5.512, 3.273, 8.293], [0.095, 1.511, 8.126], [1.906, 5.506, 10.734], [4.435, 6.058, 10.988], [9.836, 6.645, 10.636], [0.925, 2.999, 11.914], [6.562, 4.777, 5.769], [4.053, 10.027, 12.793], [5.105, 0.382, 10.64], [8.631, 10.082, 9.196], [9.449, 0.382, 8.028], [4.343, 6.039, 6.093], [8.344, 2.953, 5.291], [6.324, 1.419, 10.501], [5.661, 2.7, 9.756], [8.575, 8.27, 12.617], [0.892, 5.282, 6.964], [4.426, 1.811, 6.051], [4.299, 2.592, 7.474], [5.72, 2.302, 5.203], [7.302, 2.005, 22.432], [7.308, 1.556, 14.962], [2.049, 0.861, 22.851], [0.749, 8.159, 16.518], [3.801, 2.012, 22.431], [1.94, 1.988, 19.186], [5.505, 0.556, 17.587], [2.046, 6.115, 22.859], [0.298, 3.265, 20.853], [9.049, 8.555, 22.801], [2.097, 4.467, 19.142], [10.472, 3.208, 14.419], [3.816, 3.24, 18.756], [5.553, 0.861, 22.855], [4.275, 4.194, 17.01], [3.563, 4.245, 12.659], [0.096, 0.633, 12.257], [7.373, 3.079, 18.714], [5.102, 5.526, 15.121], [0.296, 5.79, 21.044], [3.796, 7.265, 22.429], [2.048, 0.655, 17.778], [9.049, 9.922, 21.322], [8.832, 5.735, 17.288], [7.132, 8.411, 18.72], [9.253, 1.958, 18.619], [8.966, 0.293, 17.51], [7.304, 4.238, 17.067], [9.046, 6.113, 22.862], [0.298, 2.008, 22.432], [5.55, 9.926, 21.326], [3.766, 1.705, 17.364], [5.548, 6.117, 22.858], [0.358, 10.102, 17.252], [5.487, 9.666, 19.156], [7.565, 10.393, 13.863], [7.301, 0.54, 21.034], [5.548, 3.303, 22.806], [9.049, 3.3, 22.814], [2.048, 9.929, 21.323], [2.045, 8.556, 22.795], [0.298, 8.516, 20.842], [7.299, 7.262, 22.431], [0.298, 0.543, 21.036], [9.048, 4.672, 21.34], [7.308, 3.263, 20.853], [5.545, 8.557, 22.801], [1.503, 9.709, 14.874], [3.799, 8.517, 20.843], [5.125, 8.68, 14.965], [0.417, 3.353, 18.722], [7.505, 6.578, 15.81], [5.486, 0.93, 15.456], [3.593, 8.385, 18.651], [9.1, 4.486, 19.12], [7.303, 8.512, 20.845], [3.798, 5.789, 21.046], [5.182, 7.37, 17.951], [3.802, 0.543, 21.039], [5.548, 4.677, 21.336], [2.05, 3.302, 22.806], [7.266, 1.631, 17.092], [9.206, 1.03, 15.475], [6.764, 3.293, 13.99], [0.297, 7.264, 22.428], [7.167, 9.612, 17.061], [5.751, 5.604, 17.156], [9.047, 0.856, 22.852], [8.716, 9.674, 19.147], [7.3, 5.789, 21.045], [2.046, 4.676, 21.335], [3.8, 3.265, 20.849], [4.082, 3.813, 14.737], [5.642, 1.97, 19.001], [3.668, 10.322, 14.781], [7.42, 6.493, 18.453], [2.228, 7.495, 17.608], [5.578, 4.508, 19.147], [2.108, 4.356, 15.296], [6.994, 8.118, 14.374], [10.434, 4.468, 16.846], [9.933, 10.057, 13.942], [9.827, 7.366, 17.558], [8.897, 3.677, 12.427], [6.144, 7.238, 12.639], [6.71, 4.902, 11.651]]}, "structure_after_r2SCAN": {"cell_angstrom": [10.5, 10.5, 28.0], "elements": "O O O O O Si Si O Si Si Si Si O O O O O O Si O O O Si O Si Si O Si Si O O O O O O Si O O O O Si O O O O Si Si Si O O O Si Si Si O O O O O O O Si O O O Si O O Si Si O O Hf Hf O Hf Hf O Hf O O O O O Hf O O O O Hf O O Hf Hf Hf Hf Hf O Hf O O Hf Hf O O O O O O O O Hf O O Hf O Hf O O O O O Hf O O Hf O O O O O Hf O O O O Hf O Hf O O O Hf O Pa O Pa O O O O Pa O Pa O O O O", "tags": "11100010101011010011110001001100010111001110101101010011110111000111000021212112221112111112212111112221211122222222222121111112212221112112122211111111111111", "positions_angstrom": [[7.549, 0.656, 9.812], [1.278, 7.89, 9.623], [0.461, 8.195, 12.448], [3.056, 2.138, 5.26], [9.836, 2.84, 7.553], [6.588, 8.017, 8.51], [1.039, 6.902, 13.371], [6.633, 6.939, 7.306], [2.801, 8.266, 9.304], [5.746, 5.693, 6.818], [10.391, 3.965, 12.818], [9.728, 3.36, 5.999], [9.497, 9.387, 10.353], [2.106, 10.175, 19.153], [7.892, 8.933, 8.355], [2.504, 0.934, 11.0], [4.562, 0.267, 6.428], [6.863, 2.815, 7.493], [5.952, 6.413, 11.265], [0.25, 5.536, 12.944], [2.989, 1.981, 14.446], [6.516, 7.25, 9.958], [1.737, 2.535, 6.094], [1.404, 1.349, 7.17], [3.181, 6.99, 6.673], [0.742, 6.377, 9.892], [0.522, 5.616, 8.502], [4.098, 9.515, 7.294], [7.285, 3.69, 12.358], [2.59, 6.775, 12.928], [2.936, 9.624, 8.446], [5.341, 8.984, 8.183], [10.031, 4.957, 6.124], [6.891, 2.187, 11.821], [1.696, 6.51, 6.272], [1.043, 1.639, 11.189], [3.484, 8.798, 10.673], [0.823, 7.191, 14.908], [3.284, 7.019, 8.308], [5.412, 4.876, 8.179], [3.699, 10.335, 11.195], [0.445, 1.717, 9.688], [0.814, 2.586, 16.761], [1.871, 3.975, 6.862], [3.561, 10.135, 16.991], [6.883, 3.196, 5.898], [9.638, 8.15, 11.417], [0.596, 3.799, 15.695], [3.531, 8.483, 6.171], [9.2, 8.924, 15.186], [0.426, 2.668, 5.138], [3.1, 5.663, 11.843], [5.512, 3.273, 8.293], [0.095, 1.511, 8.126], [1.867, 5.572, 10.743], [4.379, 6.151, 10.982], [9.806, 6.725, 10.622], [0.925, 3.125, 11.867], [6.562, 4.777, 5.769], [3.873, 10.149, 12.768], [5.124, 0.384, 10.676], [8.614, 10.103, 9.18], [9.449, 0.382, 8.028], [4.343, 6.039, 6.093], [8.344, 2.953, 5.291], [6.322, 1.44, 10.508], [5.639, 2.7, 9.756], [8.539, 8.436, 12.57], [0.892, 5.282, 6.964], [4.426, 1.811, 6.051], [4.299, 2.592, 7.474], [5.72, 2.302, 5.203], [7.112, 2.378, 22.358], [7.193, 1.708, 14.875], [1.859, 1.235, 22.777], [0.638, 8.403, 16.494], [3.611, 2.385, 22.357], [1.766, 2.317, 19.106], [5.356, 0.913, 17.5], [1.856, 6.488, 22.785], [0.109, 3.638, 20.779], [8.859, 8.928, 22.727], [1.894, 4.807, 19.056], [10.319, 3.363, 14.333], [3.618, 3.579, 18.704], [5.364, 1.235, 22.781], [4.01, 4.588, 17.004], [3.518, 4.368, 12.71], [0.136, 0.738, 12.214], [7.228, 3.387, 18.656], [5.014, 5.613, 15.063], [0.107, 6.164, 20.97], [3.607, 7.638, 22.355], [1.885, 0.988, 17.698], [8.86, 10.296, 21.248], [8.659, 6.03, 17.245], [6.955, 8.756, 18.655], [9.076, 2.278, 18.562], [8.841, 0.604, 17.452], [7.102, 4.56, 17.04], [8.857, 6.486, 22.788], [0.108, 2.381, 22.358], [5.36, 10.3, 21.252], [3.604, 2.061, 17.281], [5.359, 6.491, 22.784], [0.212, 10.366, 17.188], [5.315, 10.038, 19.069], [7.44, 10.502, 13.827], [7.112, 0.913, 20.96], [5.358, 3.677, 22.732], [8.86, 3.673, 22.74], [1.858, 10.302, 21.249], [1.856, 8.93, 22.721], [0.108, 8.89, 20.768], [7.11, 7.636, 22.357], [0.108, 0.917, 20.962], [8.859, 5.046, 21.266], [7.118, 3.636, 20.779], [5.355, 8.931, 22.727], [1.362, 9.889, 14.858], [3.61, 8.89, 20.769], [5.074, 8.946, 14.886], [0.239, 3.679, 18.662], [7.348, 6.866, 15.762], [5.31, 1.248, 15.36], [3.457, 8.743, 18.615], [8.928, 4.822, 19.039], [7.114, 8.885, 20.771], [3.608, 6.163, 20.972], [5.041, 7.744, 17.868], [3.612, 0.916, 20.965], [5.359, 5.051, 21.262], [1.861, 3.676, 22.732], [7.135, 1.946, 16.98], [9.084, 1.197, 15.357], [6.833, 3.47, 13.926], [0.107, 7.638, 22.354], [7.048, 9.938, 16.976], [5.561, 5.927, 17.145], [8.858, 1.23, 22.778], [8.551, 10.01, 19.075], [7.111, 6.162, 20.971], [1.856, 5.049, 21.261], [3.611, 3.638, 20.775], [3.948, 3.945, 14.813], [5.487, 2.32, 18.902], [3.542, 10.483, 14.746], [7.248, 6.839, 18.383], [2.131, 7.8, 17.578], [5.372, 4.876, 19.08], [1.955, 4.504, 15.227], [6.937, 8.317, 14.291], [10.217, 4.736, 16.715], [9.885, 10.219, 13.881], [9.713, 7.621, 17.513], [8.895, 3.809, 12.225], [6.146, 7.275, 12.612], [6.657, 4.943, 11.545]]}, "run_times": ["melt and quench of 2 cells with the learned potential PET-MAD, 64 runs (158 atoms): 2,570 to 5,644 s each on 4 vCPUs (AMD EPYC, Intel Xeon).", "r²SCAN relaxation, 128 runs (158 atoms): 248 to 4,506 s each on 16 vCPUs (AMD EPYC, Intel Xeon).", "HSE06 single point, 4 runs (158 atoms): 393 to 903 s each on 16 vCPUs (AMD EPYC, Intel Xeon)."]}